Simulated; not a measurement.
{"formula": "SrFeGa4", "space_group": "Pmma", "property": "plasma frequency and Fermi velocity", "method": {"name": "r²SCAN", "program": "The DFT code and BoltzTraP2 26.3.1", "known_error": "In our tests on 28 metals, its plasma frequencies missed the measured ones by 13% in the median and were mostly too high, most of all in the magnets Fe and FeSn, at 1.7 and 2.6 times the measured."}, "notes": ["BoltzTraP2 interpolated the bands from 1458 irreducible k-points. The sums over the Fermi surface are at 300 K, without spin–orbit coupling. The plasma frequency is Drude's, unscreened. All electrons are taken to have one mean free path λ, which isn't calculated. Correlations that make electrons heavier are left out.", "These are the figures of the magnetic order that is given, and can change much with that order.", "The remaining notes are on the crystal's structure and ground state.", "r²SCAN puts the magnetic metals Cr, Fe and Co too low in energy beside many of their compounds, so one that has been made can seem unstable, most of all where that element is among its competing phases.", "r²SCAN can give a metal moments that are too large, or that the real one lacks, and can choose the wrong order."], "structure": {"cell": {"a": 7.834, "b": 3.968, "c": 7.388}, "sites": [["Sr", "2e", 0.25, 0, 0.3887], ["Fe", "2e", 0.25, 0, 0.825], ["Ga", "2a", 0, 0, 0], ["Ga", "2f", 0.25, 0.5, 0.0536], ["Ga", "4j", 0.0691, 0.5, 0.7187]], "relaxed_in": "r²SCAN", "starting_structure": "a calculated one from the Alexandria database"}, "values": {"plasma_frequency_eV": 2.64, "rms_fermi_velocity_1e5_m_per_s": 3.7, "resistivity_times_mean_free_path_1e-16_ohm_m2": 29.5, "lowest_plasma_frequency_eV": 1.79, "highest_plasma_frequency_eV": 3.03, "resistivity_times_mean_free_path_along_best_axis_1e-16_ohm_m2": 22.8, "resistivity_times_mean_free_path_along_worst_axis_1e-16_ohm_m2": 55.5}, "ground_state": {"method": "r²SCAN", "program": "dft", "energy_above_hull_meV_per_atom": 155, "magnetic_order": "antiferromagnetic"}, "notes_on_the_results": {"notes": ["The plasma frequency is 3.03 eV along b, 2.92 along a and 1.79 along c, with a root mean square of 2.64. On their own k-mesh, these sums have 0.37 states per eV and atom at the Fermi level.", "The resistivity times λ is 22.8 × 10⁻¹⁶ Ω m² along b, 25.2 along a and 55.5 along c, with a harmonic mean of 29.5."]}, "run_times": {"this_property": ["r²SCAN single point with band energies, 11 runs (24 atoms, 200 k-points, spin-polarised): from 24 s (bands at 42 k-points) to 5.5 min (bands at 320 k-points) on 16 vCPUs, summing to 25 min.", "BoltzTraP2, band interpolation and Boltzmann transport, 5 runs (24 atoms, 18 bands): from 5 s (42 irreducible k-points) to 19 s (1,458 irreducible k-points) on 4 vCPUs (AMD EPYC), summing to 41 s.", "Together these used 6.8 vCPU-hours."]}}